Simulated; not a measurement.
{"formula": "LaRu2Ga2C", "space_group": "P4/mmm", "property": "optical response and colour of a metal", "method": {"name": "r²SCAN", "program": "dft", "known_error": "In our tests on 21 metals, its reflectance near 633 nm missed the measured one by 4 percentage points in the median, but by 19 to 28 in copper, TiN and AuAl₂, and in an earlier test by 38 in VN."}, "notes": ["The spectrum is that of independent particles, without local fields or spin–orbit coupling. The free electrons' damping isn't calculated, but taken as 0.1 eV. The transitions between bands are smeared by 0.1 eV, and their lifetimes, which would smooth peaks and dips, are left out.", "A reflectance is a flat surface's at normal incidence, and the colour is that of its mirror reflection in daylight. They and ε are means over polarisations. The film is free-standing and has that mean ε, and the sunlight is AM1.5G. The sphere is far smaller than the wavelength, and a value for a range is a mean over photon energy.", "r²SCAN misplaces the f levels of La, so the transitions from or to them are unreliable.", "The lowest plasmon is taken as the first energy at which ε₁ rises through zero with an ε₂ under 2, or under 5 if that zero is sharp. The strongest peak of energy loss can lie far higher. Over 8 eV ε₁ often grazes zero, so the plasmon can be many eV wide, and another zero could have counted. Its energy hasn't been tested against measurement."], "values": {"unscreened_plasma_energy_of_free_electrons_eV": 3.8, "least_unscreened_plasma_energy_over_polarisations_eV": 3.68, "polarisation_of_plasmon_and_onset": "none, as they are those of the mean ε", "lowest_plasmon_eV": 14.31, "interband_onset_eV": null, "reflectance_percent": {"450 nm": 42, "550 nm": 47, "633 nm": 48, "650 nm": 50}, "permittivity_at_633_nm": {"ε1": 0.24, "ε2": 15}, "interband_ε2": {"0.5 eV": 59, "0.75 eV": 35, "1 eV": 31, "1.25 eV": 32, "1.5 eV": 19, "2 eV": 14, "3 eV": 9.8, "5 eV": 8.7}, "colour_CIELAB": {"L*": 74, "a*": -2, "b*": 5, "C*": 5}, "sunlight_absorbed_by_an_opaque_piece_percent": 46, "daylight_through_a_10_nm_film_percent": 30, "width_of_hyperbolic_range_eV": 0.0, "absorption_of_a_small_sphere_in_water_um2_per_um3": {"400 to 700 nm": 18, "700 to 1350 nm": 5.9}, "mean_interband_ε2_from_800_to_2500_nm": 33}, "structure": {"cell": {"a": 4.117, "c": 5.69}, "sites": [["La", "1a", 0, 0, 0], ["Ru", "2e", 0, 0.5, 0.5], ["Ga", "2h", 0.5, 0.5, 0.2267], ["C", "1b", 0, 0, 0.5]], "relaxed_in": "r²SCAN", "starting_structure": "a calculated one, made by putting other elements into a structure from the Materials Project or the Crystallography Open Database and relaxing it with the learned potential PET-OMat"}, "ground_state": {"method": "r²SCAN", "program": "dft", "energy_above_hull_meV_per_atom": 0, "magnetic_order": "none"}, "notes_on_the_results": {"notes": ["The DFT code found the electrons' ground state again for the spectrum, with its own PAW datasets, at the structure that an earlier build had relaxed. The spectrum's ε₁ includes, at each photon energy, the part from the empty bands above those that are summed, and from the atoms' cores where their datasets allow that.", "The free electrons' plasma energy is 3.80 eV (3.7 across c and 4.0 along c). The mean ε₁ first rises through zero at 0.96 eV, but with an ε₂ of 31 that is too damped to count as a plasmon. The lowest zero that is sharp, or has little loss, is the plasmon at 14.31 eV.", "Up to 8 eV, the mean ε₂ of the transitions between bands has a local peak of 16 at 4.1 eV. It is already over 1 at 0.3 eV, the lowest energy that is looked at, so no onset is given. A clear window, in which it stays under 1 just above the plasmon, is looked for only where the plasmon lies under 5 eV.", "At 633 nm, by axis, ε is 0.65 + 16i across c and −0.56 + 12i along c. Depending on the polarisation, it reflects 49% across c and 47% along c, a contrast of 3 points by the unrounded values.", "Between 0.5 and 5 eV, a small sphere of it in water absorbs with its most prominent peak at 3.04 eV, where its cross-section for each volume is 25 μm² per μm³ and ε is 1.6 + 9.5i for the polarisation that absorbs most. By 5 eV that cross-section has risen further, to 54. The sphere's plasmon needs ε₁ near −3.5 and a small ε₂.", "From 4.49 eV to 5.15 eV, ε₁ is negative for one polarisation and positive for another, and that is the widest of several such stretches. But to count as hyperbolic it has to be larger in size than ε₂ in both, and no such range is 0.05 eV wide. Within that stretch it comes nearest at 4.95 eV, where ε is −1.3 + 8.3i across c and 1.4 + 9.1i along c.", "ε₁ only grazes zero at the plasmon of 14.31 eV, so a small change in ε₁ would remove that crossing. At energies just above the plasmon it stays under 0.02, and it turns negative again at 14.49 eV. Its widest positive stretch after that is from 18.48 eV to 22.37 eV."]}, "run_times": {"this_property": ["r²SCAN single point with independent-particle optics (6 atoms, 640 k-points, 52 empty bands, k·p interpolation between 320 of the k-points): 53 s on 16 vCPUs (Intel Xeon)."]}}